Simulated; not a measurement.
{"formula": "Ti3BrCl7", "space_group": "P1", "property": "a calculation that gave no result", "of": {"calculation": "the peeling of one layer"}, "method": {"name": "the peeling of one layer, for the crystal as relaxed in r²SCAN+U+rVV10 (U = 1.4 eV on Ti)", "program": "The DFT code for the ground state"}, "notes": ["The remaining notes are on the crystal's structure and ground state.", "In our tests on five chlorides and bromides, the gap in r²SCAN with a U was up to 1.5 eV too narrow.", "r²SCAN+U+rVV10 can choose the wrong magnetic order, or give one to a crystal that really has none.", "With a U, an order of the d orbitals can distort a crystal far more than it really does."], "caution": "Some of these results are doubtful; see the notes after them.", "structure": {"cell": {"a": 5.943, "b": 7.085, "c": 7.153, "alpha": 60.85, "beta": 89.98, "gamma": 89.83}, "sites": [["Ti", "1a", 0, 0, 0], ["Ti", "1a", 0.0005, 0.0129, 0.4933], ["Ti", "1a", 0.9984, 0.5266, 0.995], ["Br", "1a", 0.7266, 0.183, 0.1648], ["Cl", "1a", 0.221, 0.3402, 0.8498], ["Cl", "1a", 0.2234, 0.3449, 0.3261], ["Cl", "1a", 0.2288, 0.8502, 0.3348], ["Cl", "1a", 0.2527, 0.8467, 0.8204], ["Cl", "1a", 0.7598, 0.679, 0.1563], ["Cl", "1a", 0.7716, 0.6865, 0.6674], ["Cl", "1a", 0.773, 0.1636, 0.665]], "relaxed_in": "r²SCAN+U+rVV10 (U = 1.4 eV on Ti)", "starting_structure": "a calculated one from the Alexandria database"}, "ground_state": {"method": "r²SCAN+U+rVV10", "program": "dft", "energy_above_hull_meV_per_atom": 7, "magnetic_order": "antiferromagnetic"}, "notes_on_the_results": {"notes": ["Those differ slightly, which adds to the error of any difference between the runs, and can by itself fail a check.", "One of the crystal's layers was to be taken out into vacuum, but its electrons with a U went into other orbitals than they fill in the crystal.", "The remaining notes are on the crystal's structure and ground state.", "The crystal's relaxation began in space group P3m1 with 11 atoms in the primitive cell, and didn't keep that symmetry.", "Against the structure on which the magnetic orders were first compared, the lowest one's relaxation strains the crystal by up to 1.1% and shifts atoms by up to 0.13 Å."]}, "run_times": {"this_calculation": ["r²SCAN+U+rVV10 single point, 2 runs (22 atoms, spin-polarised): 15 s (40 k-points) and 25 s (8 k-points, cell with vacuum) on 16 vCPUs (AMD EPYC).", "r²SCAN+U+rVV10 relaxation in a fixed cell, 4 runs (22 atoms, 8 k-points, spin-polarised, cell with vacuum): from 42 s to 97 s (both of those: 7 steps) on 16 vCPUs, summing to 4.3 min.", "r²SCAN+U+rVV10 relaxation in a fixed cell, 4 runs (22 atoms, 8 k-points, spin-polarised, cell with vacuum): from 3.8 min (4 steps) to 16 min (5 steps) on 32 vCPUs (AMD EPYC), summing to 42 min.", "Together these used 24 vCPU-hours."]}}